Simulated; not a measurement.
{"formula": "BaGd2Cl8", "space_group": "C2/m", "property": "Mössbauer parameters", "of": {"nucleus": "155Gd"}, "method": {"name": "r²SCAN+rVV10", "program": "dft", "known_error": "In our tests its isomer shifts missed 17 measured ones by 0.02 mm/s on average, of a range of 0.7."}, "notes": ["The parameters are for atoms at rest. Velocities are for the γ ray of 86.5 keV. The coupling is eQVzz, for the ground level's tabulated quadrupole moment Q of +1270 mb (Stone, IAEA, INDC(NDS)-0833, 2021).", "The isomer shift is against a source in SmPd₃, from the density at the nucleus by a straight line that is fitted to the measured shifts of 17 sites. Thirteen of those sites are in closely related silicides, and none is in an oxide. In our tests on three metals, Vzz was 0.4 to 1.6 times the measured one.", "Spin–orbit coupling is left out, which can move the gradients at and beside Gd. In our tests it moved some heavy elements' by next to nothing, and Bi's in Bi₂Se₃ by over half.", "The gradients are those of the magnetic state, whose order, uneven filling of the orbitals or slight distortion can give a site a gradient or an asymmetry that the structure's symmetry forbids.", "The remaining notes are on the crystal's structure and ground state.", "The gap of a halide in r²SCAN+rVV10 is typically 25 to 35% too narrow, by our tests.", "r²SCAN+rVV10 can choose the wrong magnetic order, or give one to a crystal that really has none."], "caution": "The crystal's structure or ground state is in some doubt; see the notes after the results.", "values": {"sites": {"Gd": {"isomer_shift_mm_per_s": 0.61, "quadrupole_coupling_mm_per_s": 3.27, "Vzz_1e21_V_per_m2": 7.44, "asymmetry": 0.11, "Vzz_axis": "at 50° to its shortest bond (to Cl)"}}}, "structure": {"cell": {"a": 8.471, "b": 12.446, "c": 5.302, "beta": 102.83}, "sites": [["Ba", "2a", 0, 0, 0], ["Gd", "4h", 0, 0.3202, 0.5], ["Cl", "4g", 0, 0.2514, 0], ["Cl", "4i", 0.3874, 0, 0.2016], ["Cl", "8j", 0.1916, 0.1327, 0.578]], "relaxed_in": "r²SCAN+rVV10", "starting_structure": "a calculated one from the Alexandria database"}, "ground_state": {"method": "r²SCAN+rVV10", "program": "dft", "energy_above_hull_meV_per_atom": 21, "magnetic_order": "ferromagnetic", "kind_of_order_is_decided_in_this_method": false}, "notes_on_the_results": {"notes": ["No hyperfine field is given, since in our tests at Eu and Gd its contact part was 3 to 8 times the whole measured field.", "The remaining notes are on the crystal's structure and ground state.", "The magnetic order is undecided, since the lowest states are too close to rank with confidence."]}, "run_times": {"this_property": ["r²SCAN+rVV10 single point with electric field gradients (11 atoms, 162 k-points, spin-polarised): 69 s on 16 vCPUs (Intel Xeon)."]}}